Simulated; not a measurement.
{"formula": "BaNi(PO4)2", "space_group": "P-3", "property": "spin–orbit splittings at the band edges", "method": {"name": "r²SCAN with spin–orbit coupling", "program": "dft", "known_error": "In our tests on 11 semiconductors with no atom heavier than tellurium, r²SCAN's split-off energies were typically 5% under the measured ones (in Carrier and Wei, arXiv:cond-mat/0403409), while its gaps are usually too narrow, and its spin splittings have had only one test against measurement (Sakano et al., arXiv:1205.3005)."}, "notes": ["The bands, and so the gap, were made self-consistent with spin–orbit coupling, with no atom moved.", "The crystal has an inversion, which with time reversal keeps every level twofold, so no band's spins are split.", "Coordinates of k are in the reciprocal axes of the conventional cell.", "The remaining notes are on the crystal's structure and ground state.", "In a compound of low-spin Fe, Co or Ni without moments, the gap in r²SCAN+U can be too wide as well as too narrow."], "caution": "The crystal's structure or ground state is in some doubt; see the notes after the results.", "values": {"r²SCAN_gap_without_the_coupling_eV": 1.6, "r²SCAN_gap_with_the_coupling_eV": 1.6, "valence_top_at": "near k = (0.46, −0.25, 0.08)", "conduction_bottom_at": "near k = (0.29, −0.06, 0.21)", "valence_spin_splitting_meV": 0, "valence_spin_splitting_coefficient_α_eV_Å": 0, "conduction_spin_splitting_meV": 0, "conduction_spin_splitting_coefficient_α_eV_Å": 0}, "structure": {"cell": {"a": 4.729, "c": 7.613}, "sites": [["Ba", "1a", 0, 0, 0], ["Ni", "1b", 0, 0, 0.5], ["P", "2d", "1/3", "2/3", 0.2959], ["O", "2d", "1/3", "2/3", 0.0956], ["O", "6g", 0.0427, 0.3326, 0.3522]], "relaxed_in": "r²SCAN+U (U = 2.4 eV on Ni)", "starting_structure": "a calculated one from the Alexandria database"}, "ground_state": {"method": "r²SCAN+U", "program": "dft", "energy_above_hull_meV_per_atom": 119, "magnetic_order": "none", "kind_of_order_is_decided_in_this_method": false}, "notes_on_the_results": {"notes": ["Without the coupling, neither edge is a threefold level that lies clear of the other bands, so no split-off energy is given.", "The remaining notes are on the crystal's structure and ground state.", "A rougher run with a net moment of 2 μB held in the primitive cell lay 105 meV per atom lower, so a state with moments probably lies lower."]}, "run_times": {"this_property": ["r²SCAN single point, 2 runs (12 atoms): 7 s (75 k-points) and 14 s (288 k-points) on 4 vCPUs (AMD EPYC).", "r²SCAN single point with band energies, 3 runs (12 atoms, 75 k-points): from 11 s (bands at 30 k-points) to 19 s (bands at 90 k-points) on 4 vCPUs (AMD EPYC), summing to 45 s.", "r²SCAN+SOC single point with band energies (12 atoms, 75 k-points, with a search for the band edges over many further k-points): 8 s on 16 vCPUs (AMD EPYC).", "Together these used 6.5 vCPU-minutes."]}}